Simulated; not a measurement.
{"formula": "Y2CoSn6", "space_group": "Cmmm", "property": "optical response and colour of a metal", "method": {"name": "r²SCAN", "program": "dft", "known_error": "In our tests on 21 metals, its reflectance near 633 nm missed the measured one by 4 percentage points in the median, but by 19 to 28 in copper, TiN and AuAl₂, and in an earlier test by 38 in VN."}, "notes": ["The spectrum is that of independent particles, without local fields or spin–orbit coupling. The free electrons' damping isn't calculated, but taken as 0.1 eV. The transitions between bands are smeared by 0.1 eV, and their lifetimes, which would smooth peaks and dips, are left out.", "A reflectance is a flat surface's at normal incidence, and the colour is that of its mirror reflection in daylight. They and ε are means over polarisations. The film is free-standing and has that mean ε, and the sunlight is AM1.5G. The sphere is far smaller than the wavelength, and a value for a range is a mean over photon energy. The dip is the lowest clear local minimum from 390 to 750 nm, and its place is only rough.", "The lowest plasmon is taken as the first energy at which ε₁ rises through zero with an ε₂ under 2, or under 5 if that zero is sharp. The strongest peak of energy loss can lie far higher. Over 8 eV ε₁ often grazes zero, so the plasmon can be many eV wide, and another zero could have counted. Its energy hasn't been tested against measurement.", "The remaining notes are on the crystal's structure and ground state.", "r²SCAN puts the magnetic metals Cr, Fe and Co too low in energy beside many of their compounds, so one that has been made can seem unstable, most of all where that element is among its competing phases. r²SCAN puts grey tin, the reference for Sn, about 0.1 eV per atom too far below white tin, the metal (against the real difference in Mehl et al., arXiv:2010.07168). So a metal's formation energy can be about 0.1 eV too high for each Sn atom, as our fit to measured intermetallics also finds, with a wide scatter. That changes its energy above the hull only where elemental Sn is a competing phase."], "values": {"unscreened_plasma_energy_of_free_electrons_eV": 4.05, "least_unscreened_plasma_energy_over_polarisations_eV": 2.7, "polarisation_of_plasmon_and_onset": "along a", "lowest_plasmon_eV": 14.27, "interband_onset_eV": null, "reflectance_percent": {"450 nm": 51, "550 nm": 55, "633 nm": 57, "650 nm": 57}, "permittivity_at_633_nm": {"ε1": 1.4, "ε2": 26}, "dip_in_reflectance": {"wavelength_nm": 430, "reflectance_percent": 50}, "interband_ε2": {"0.5 eV": 58, "0.75 eV": 35, "1 eV": 24, "1.25 eV": 21, "1.5 eV": 24, "2 eV": 26, "3 eV": 18, "5 eV": 8.0}, "colour_CIELAB": {"L*": 79, "a*": 1, "b*": 4, "C*": 4}, "sunlight_absorbed_by_an_opaque_piece_percent": 43, "daylight_through_a_10_nm_film_percent": 20, "width_of_hyperbolic_range_eV": 0.0, "absorption_of_a_small_sphere_in_water_um2_per_um3": {"400 to 700 nm": 13, "700 to 1350 nm": 5.3}, "mean_interband_ε2_from_800_to_2500_nm": 29}, "structure": {"cell": {"a": 4.303, "b": 22.967, "c": 4.398}, "sites": [["Y", "4i", 0, 0.1755, 0], ["Co", "2c", 0.5, 0, 0.5], ["Sn", "4i", 0, 0.434, 0], ["Sn", "4j", 0, 0.067, 0.5], ["Sn", "4j", 0, 0.2933, 0.5]], "relaxed_in": "r²SCAN", "starting_structure": "a calculated one from the Open Quantum Materials Database"}, "ground_state": {"method": "r²SCAN", "program": "dft", "energy_above_hull_meV_per_atom": 15, "magnetic_order": "none"}, "notes_on_the_results": {"notes": ["The free electrons' plasma energy is 4.05 eV (5.0 along a, 2.7 along b and 4.1 along c). The plasmon is given for light polarised along a, where the crystal conducts best. That polarisation's ε₁ first rises through zero at 1.20 eV, but with an ε₂ of 20 that is too damped to count as a plasmon. The lowest zero that is sharp, or has little loss, is the plasmon at 14.27 eV.", "Up to 8 eV, the mean ε₂ of the transitions between bands has a local peak of 27 at 1.8 eV. For light polarised along a, the ε₂ of the transitions between bands is already over 1 at 0.3 eV, the lowest energy that is looked at, so no onset is given. A clear window, in which it stays under 1 just above the plasmon, is looked for only where the plasmon lies under 5 eV.", "At 633 nm, depending on the polarisation, it reflects 59% along a, 54% along b and 58% along c, a contrast of 4 points by the unrounded values.", "The absorption of a small sphere of it in water has no strong, clear peak between 0.5 and 5 eV, but rises to 65 μm² per μm³ by 5 eV. The sphere's plasmon needs ε₁ near −3.5 and a small ε₂.", "From 2.00 eV to 3.25 eV, ε₁ is negative for one polarisation and positive for another, and that is the widest of several such stretches. But to count as hyperbolic it has to be larger in size than ε₂ in both, and no such range is 0.05 eV wide. Within that stretch it comes nearest at 2.48 eV, where ε is −2.8 + 19i along a, 2.8 + 16i along b and −2.0 + 19i along c."]}, "run_times": {"this_property": ["r²SCAN single point with independent-particle optics (9 atoms, 280 k-points, 139 bands, k·p interpolation between the k-points): 2.6 min on 4 vCPUs (AMD EPYC)."]}}